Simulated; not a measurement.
{"series": "Capture at the levels of Fe_Ga–In_Ga in β-Ga₂O₃", "what_changes": "the charge", "about": "These values are gathered from the members' own records, and the series may have further members that aren't given here. A pair of members is compared in the methods that have both. The methods disagree on it if two put it in opposite orders, each by more than any stated margin, and it's otherwise too close to tell if one is within that margin. Signs are counted likewise. A percentage is null where the mean size is within the margin. Agreement between methods doesn't show that they're right.", "quantities": [{"quantity": "the level above the valence band, in eV", "methods_and_checks": ["DFT, in supercells of 120 to 224 sites, with the screened hybrid HSE06, r²SCAN with 1/ε∞ of exact exchange (DD-r²SCAN), the middle-range hybrid HISS and plain r²SCAN. Each has its own band edges and its own curves, along the line between the two charges' minima. A small v is a vacancy. HSE06's levels passed their lab check, missing 55 measured ones, mostly in Si, Ge and GaN, by 0.13 eV on average (10% of the gap), while HISS's and r²SCAN's failed it. HSE06's differences within a host missed by 0.14 eV, nearly their own mean size, its only three in oxides were about 0.4 eV too shallow, and no gate oxide or silicon nitride was checked."], "members": [{"member": "(+1/0)", "note": "It lies on site 2 of Ga's 2 kinds (6 O at a mean 2.00 Å in the crystal) and site 2 of Ga's 2 kinds (6 O at a mean 2.00 Å in the crystal). Its own record has further notes.", "HSE06": 0.69, "DD-r²SCAN": 0.93, "HISS": 0.81, "r²SCAN": 0.54}, {"member": "(0/-1)", "note": "It lies on site 2 of Ga's 2 kinds (6 O at a mean 2.00 Å in the crystal) and site 2 of Ga's 2 kinds (6 O at a mean 2.00 Å in the crystal). It's outside the gap in r²SCAN.", "HSE06": 3.73, "DD-r²SCAN": 4.53, "HISS": 4.05, "r²SCAN": 3.14}], "agreement": {"margin": 0.03, "all methods": {"on_each_member's_sign": {"agree": 2, "disagree": 0}, "on_each_pair's_order": {"disagree": 0}}, "DD-r²SCAN against HSE06": {"on_each_member's_sign": {"agree": 2, "disagree": 0}, "on_each_pair's_order": {"disagree": 0}, "mean_difference": 0.52, "mean_absolute_difference_as_percent_of_the_mean_size": 23.5, "mean_absolute_difference_in_changes_between_members_as_percent_of_their_mean_size": 18.4}, "HISS against HSE06": {"on_each_member's_sign": {"agree": 2, "disagree": 0}, "on_each_pair's_order": {"disagree": 0}, "mean_difference": 0.22, "mean_absolute_difference_as_percent_of_the_mean_size": 10.0, "mean_absolute_difference_in_changes_between_members_as_percent_of_their_mean_size": 6.6}, "r²SCAN against HSE06": {"on_each_member's_sign": {"agree": 2, "disagree": 0}, "on_each_pair's_order": {"disagree": 0}, "mean_difference": -0.37, "mean_absolute_difference_as_percent_of_the_mean_size": 16.7, "mean_absolute_difference_in_changes_between_members_as_percent_of_their_mean_size": 14.5}}}, {"quantity": "the mean of the two charges' relaxation energies, in eV", "methods_and_checks": ["DFT, in supercells of 120 to 224 sites, with the screened hybrid HSE06, r²SCAN with 1/ε∞ of exact exchange (DD-r²SCAN), the middle-range hybrid HISS and plain r²SCAN. Each has its own band edges and its own curves, along the line between the two charges' minima. A small v is a vacancy. These missed their lab check: 20 in HSE06, mostly in GaN, were too large by 0.17 eV on average (53% of their mean), as an offset and not a factor, though changes within a host were good to 28%."], "members": [{"member": "(+1/0)", "note": "It lies on site 2 of Ga's 2 kinds (6 O at a mean 2.00 Å in the crystal) and site 2 of Ga's 2 kinds (6 O at a mean 2.00 Å in the crystal). Its own record has further notes. r²SCAN's rests on an extended curve.", "HSE06": 1.03, "HISS": 1.13, "r²SCAN": 0.92}, {"member": "(0/-1)", "note": "It lies on site 2 of Ga's 2 kinds (6 O at a mean 2.00 Å in the crystal) and site 2 of Ga's 2 kinds (6 O at a mean 2.00 Å in the crystal). r²SCAN's rests on an extended curve.", "HSE06": 0.95, "DD-r²SCAN": 1.02, "HISS": 1.06, "r²SCAN": 0.71}]}, {"quantity": "the classical barrier to capturing an electron, in eV, where the level is in the gap and the curves give one under 2.5", "methods_and_checks": ["DFT, in supercells of 120 to 224 sites, with the screened hybrid HSE06, r²SCAN with 1/ε∞ of exact exchange (DD-r²SCAN), the middle-range hybrid HISS and plain r²SCAN. Each has its own band edges and its own curves, along the line between the two charges' minima. A small v is a vacancy. These missed their lab check: half of 16 in HSE06 were 0.12 to 2.3 eV where the measured activation energy is under 0.09, so a high one doesn't show that the real capture is slow."], "members": [{"member": "(+1/0)", "note": "It lies on site 2 of Ga's 2 kinds (6 O at a mean 2.00 Å in the crystal) and site 2 of Ga's 2 kinds (6 O at a mean 2.00 Å in the crystal). Its own record has further notes."}, {"member": "(0/-1)", "note": "It lies on site 2 of Ga's 2 kinds (6 O at a mean 2.00 Å in the crystal) and site 2 of Ga's 2 kinds (6 O at a mean 2.00 Å in the crystal).", "HSE06": 0.06, "DD-r²SCAN": 0.0, "HISS": 0.02}]}, {"quantity": "the classical barrier to capturing a hole, in eV, where the level is in the gap and the curves give one under 2.5", "methods_and_checks": ["DFT, in supercells of 120 to 224 sites, with the screened hybrid HSE06, r²SCAN with 1/ε∞ of exact exchange (DD-r²SCAN), the middle-range hybrid HISS and plain r²SCAN. Each has its own band edges and its own curves, along the line between the two charges' minima. A small v is a vacancy. These missed their lab check: half of 16 in HSE06 were 0.12 to 2.3 eV where the measured activation energy is under 0.09, so a high one doesn't show that the real capture is slow."], "members": [{"member": "(+1/0)", "note": "It lies on site 2 of Ga's 2 kinds (6 O at a mean 2.00 Å in the crystal) and site 2 of Ga's 2 kinds (6 O at a mean 2.00 Å in the crystal). Its own record has further notes. DD-r²SCAN's and r²SCAN's rest on an extended curve.", "HSE06": 0.02, "DD-r²SCAN": 0.0, "HISS": 0.01, "r²SCAN": 0.03}, {"member": "(0/-1)", "note": "It lies on site 2 of Ga's 2 kinds (6 O at a mean 2.00 Å in the crystal) and site 2 of Ga's 2 kinds (6 O at a mean 2.00 Å in the crystal)."}]}]}